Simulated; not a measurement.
{"formula": "Cu2Pd3O8", "space_group": "C2/m", "property": "effective masses", "method": {"name": "r²SCAN without spin–orbit coupling or phonons, as the bare bands' conductivity masses, averaged over each edge's carriers at 300 K", "program": "The DFT code and BoltzTraP2 26.3.1", "known_error": "We have no test on magnets or on bands as narrow as its holes', whose masses depend strongly on the functional, and whose real carriers often hop as small polarons."}, "notes": ["A carrier's mass is the harmonic mean over directions.", "The distance to the next band is the least at one k-point, among the states within 0.1 eV of the edge.", "The moments are held in their order, which a real crystal may have lost at 300 K. Another order, even of nearly the same energy, can halve or double a heavy mass.", "Coordinates of k are in the reciprocal axes of the conventional cell.", "The remaining notes are on the crystal's structure and ground state.", "r²SCAN binds monovalent Cu in oxides too weakly against divalent Cu and the metal, by about 0.1 eV for each Cu atom in our test against measurement. So it makes Cu₂O unstable against CuO and Cu, though the real one is stable.", "r²SCAN can choose the wrong magnetic order, or give one to a crystal that really has none."], "caution": "Some of these results are doubtful; see the notes after them.", "values": {"electron_mass_mₑ": 2.8, "electron_masses_by_direction_mₑ": {"along b": 1.5, "at 22° from [101]": 2.6, "at 11° from [10−1]": 27}, "electron_density_of_states_mass_mₑ": 8.0, "effective_density_of_conduction_states_at_300_K_per_cm3": 5.6e+20, "conduction_bottom_at": "near k = (0.1, 0.56, 0.21)", "distance_to_the_next_conduction_band_of_its_spin_eV": 0.4, "hole_mass_mₑ": 3.5, "hole_masses_by_direction_mₑ": {"at 3° from the normal to the ab plane": 1.9, "along b": 6.0, "at 3° from a": 6.3}, "hole_density_of_states_mass_mₑ": 4.3, "effective_density_of_valence_states_at_300_K_per_cm3": 2.2e+20, "valence_top_at": "zone-boundary point k = (1, 0, 0)", "distance_to_the_next_valence_band_of_its_spin_eV": 0.13}, "structure": {"cell": {"a": 9.577, "b": 5.848, "c": 5.211, "beta": 100.85}, "sites": [["Cu", "4i", 0.2874, 0, 0.9378], ["Pd", "2a", 0, 0, 0], ["Pd", "4h", 0, 0.2531, 0.5], ["O", "4i", 0.1083, 0, 0.3631], ["O", "4i", 0.3927, 0, 0.6281], ["O", "8j", 0.1267, 0.2303, 0.86]], "relaxed_in": "r²SCAN", "starting_structure": "a calculated one from the Alexandria database"}, "ground_state": {"method": "r²SCAN", "program": "dft", "energy_above_hull_meV_per_atom": 45, "magnetic_order": "antiferromagnetic"}, "notes_on_the_results": {"notes": ["HSE06 puts the conduction bottom near k = (0, 0.6, 0.5), so the electrons' masses may differ from these.", "The gap of these bands, 0.33 eV, is well under HSE06's, 2.11, but HSE06 can overstate the gaps of such compounds, so either may be the nearer.", "The remaining notes are on the crystal's structure and ground state.", "Without a U, the gap in r²SCAN of a compound with moments on an open d shell can be several times too narrow."]}, "run_times": {"this_property": ["r²SCAN single point with band energies, 6 runs (13 atoms, 288 k-points, spin-polarised): from 16 s (bands at 1 k-point) to 46 s (bands at 320 k-points) on 16 vCPUs (AMD EPYC), summing to 3.1 min.", "BoltzTraP2, band interpolation and Boltzmann transport (13 atoms, 10 bands, 523 irreducible k-points): 14 s on 4 vCPUs (AMD EPYC).", "Together these used 51 vCPU-minutes."]}}